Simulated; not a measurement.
{"formula": "LaBiO4", "space_group": "C2/c", "property": "band gap", "method": {"name": "HSE06, without phonons or spin–orbit coupling, but for the values that name the coupling", "program": "dft", "known_error": "In our tests on 150 semiconductors to which it gave 1 to 4 eV, HSE06 missed the measured gap by 0.3 eV on average, and was up to about 1 eV too narrow in ionic ones."}, "notes": ["HSE06's band edges were sought on its k-mesh, at points where the ground state's bands lie at or near their edges, and where its own levels pointed to a narrower gap. So a place that symmetry doesn't fix is usually taken from those bands, and is only rough.", "The change that spin–orbit coupling makes to the gap is from HSE06 made self-consistent with it.", "Coordinates of k are in the reciprocal axes of the conventional cell."], "values": {"band_gap_eV": 2.45, "gap_type": "indirect, but nearly direct", "valence_top_at": "near k = (0.36, 1, −0.38)", "conduction_bottom_at": "Γ", "least_direct_gap_eV": 2.47, "least_direct_gap_at": "Γ", "band_gap_with_spin_orbit_eV": 2.49, "gap_type_with_spin_orbit": "direct, or nearly so", "least_direct_gap_with_spin_orbit_eV": 2.49}, "structure": {"cell": {"a": 7.433, "b": 11.573, "c": 5.334, "beta": 128.98}, "sites": [["La", "4e", 0, 0.1389, 0.25], ["Bi", "4e", 0, 0.5952, 0.25], ["O", "8f", 0.1592, 0.2881, 0.6629], ["O", "8f", 0.2305, 0.4706, 0.2214]], "relaxed_in": "r²SCAN", "starting_structure": "a calculated one from the Open Quantum Materials Database"}, "ground_state": {"method": "r²SCAN", "program": "dft", "energy_above_hull_meV_per_atom": 2, "band_gap_eV": 1.45, "band_gap_with_spin_orbit_eV": 1.48, "magnetic_order": "none"}, "run_times": {"this_property": ["HSE06 single point with band energies, 2 runs (12 atoms, bands at 1 k-point): 20 s (3×3×3 k-mesh) and 66 s (90 k-points) on 16 vCPUs (AMD EPYC).", "HSE06+SOC single point with band energies (12 atoms, 3×3×3 k-mesh, bands at 1 k-point): 2.4 min on 16 vCPUs (AMD EPYC).", "Together these used 62 vCPU-minutes."]}}